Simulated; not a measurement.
{"formula": "Bi2O2ICl", "space_group": "P4mm", "property": "electric field gradients and quadrupole couplings", "method": {"name": "r²SCAN+rVV10", "program": "dft", "known_error": "In our tests on 74 crystals, 83 quadrupole couplings of various elements lay typically 10% from the measured ones, and within 25% four times in five, though small ones can be far off."}, "notes": ["The gradients are for atoms at rest. Vzz is the tensor's principal value of largest size. A coupling is the size of eQVzz/h, for the isotope's tabulated quadrupole moment Q (Stone, IAEA, INDC(NDS)-0833, 2021, and for Bi arXiv:2503.19488). A site's number counts its element's sites in the structure's order. The gradients are calculated with harder PAW data than usual, which can change the gradients at elements other than Bi by about a tenth.", "Spin–orbit coupling is left out, which can move the gradients at and beside Bi and I. In our tests it moved some heavy elements' by next to nothing, and Bi's in Bi₂Se₃ by over half.", "The remaining notes are on the crystal's structure and ground state.", "The gap in r²SCAN+rVV10 is typically 20 to 30% too narrow, by our tests.", "With spin–orbit coupling a gap in r²SCAN+rVV10 is usually too narrow, so it needn't be nearer the real one than the gap without."], "structure": {"cell": {"a": 3.934, "c": 8.356}, "sites": [["Bi", "1a", 0, 0, 0], ["Bi", "1b", 0.5, 0.5, 0.2963], ["O", "2c", 0.5, 0, 0.1484], ["I", "1a", 0, 0, 0.5187], ["Cl", "1b", 0.5, 0.5, 0.8417]], "relaxed_in": "r²SCAN+rVV10", "starting_structure": "a calculated one, made by putting other elements into a structure from the Materials Project or the Crystallography Open Database and relaxing it with the learned potential PET-OMat"}, "values": {"sites": {"Bi1": {"Vzz_1e21_V_per_m2": -13.3, "asymmetry": 0.0, "Vzz_axis": "along c", "isotope": "209Bi", "quadrupole_coupling_size_MHz": 136, "highest_NQR_line_MHz": 22.6}, "Bi2": {"Vzz_1e21_V_per_m2": -10.4, "asymmetry": 0.0, "Vzz_axis": "along c", "isotope": "209Bi", "quadrupole_coupling_size_MHz": 106, "highest_NQR_line_MHz": 17.6}, "O": {"Vzz_1e21_V_per_m2": 0.98, "asymmetry": 0.56, "isotope": "17O", "quadrupole_coupling_size_MHz": 0.609, "highest_NQR_line_MHz": 0.173}, "I": {"Vzz_1e21_V_per_m2": 3.15, "asymmetry": 0.0, "isotope": "127I", "quadrupole_coupling_size_MHz": 52.4, "highest_NQR_line_MHz": 15.7}, "Cl": {"Vzz_1e21_V_per_m2": -4.91, "asymmetry": 0.0, "isotope": "35Cl", "quadrupole_coupling_size_MHz": 9.69, "highest_NQR_line_MHz": 4.85}}}, "ground_state": {"method": "r²SCAN+rVV10", "program": "dft", "energy_above_hull_meV_per_atom": 12, "magnetic_order": "none"}, "notes_on_the_results": {"notes": ["By Löwdin's projections, Bi1's p orbital along the axis of Vzz holds 0.59 electrons, and the two across it 0.54 each on average; Bi2's p orbital along the axis of Vzz holds 0.63 electrons, and the two across it 0.60 each on average. These counts move charge from anions to cations, so they compare only between sites with like neighbours, and to about 0.03 electron. In our tests an imbalance of under 0.2 electron followed the gradient poorly."]}, "run_times": {"this_property": ["r²SCAN+rVV10 single point with electric field gradients (6 atoms, 294 k-points, 800 eV cutoff): 38 s on 4 vCPUs (Intel Xeon).", "r²SCAN+rVV10 single point (6 atoms, 294 k-points): 15 s on 4 vCPUs (Intel Xeon).", "Together these used 3.5 vCPU-minutes."]}}